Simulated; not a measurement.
{"formula": "CeP5O14", "space_group": "Pmna", "property": "Bader charges", "method": {"name": "r²SCAN+U (U = 1 eV on Ce), with Bader's analysis of the density", "program": "our DFT code", "known_error": "In our tests on over 100 crystals, our DFT code's and VASP's mean charges of an element differed by 0.01 e in the median, and by about 0.3 e at most, in perchlorates, where our DFT code's match a calculation with all the electrons."}, "notes": ["Sites are numbered by element in the order of the structure's list, and are given only where an element's atoms differ by 0.05 e or more.", "A Bader charge is not an oxidation state: in a salt it's usually smaller, and in an alloy it also counts how the atoms share the space.", "Our own script averages the atoms' charges, and gives any maximum of the density on a bond between two like atoms of a non-metal or metalloid to those atoms.", "The remaining notes are on the crystal's structure and ground state.", "In our tests on UO₂, CeO₂ and CeF₃, the gap in r²SCAN+U was about 1 to 3 eV too narrow (against the measured gaps in Chen and Kaltsoyannis, J. Phys. Chem. C 126, 11426, 2022; Lukens et al., Chemical Science, 2023; and Itoh et al., Journal of Luminescence, 2009).", "r²SCAN+U can choose the wrong magnetic order, or give one to a crystal that really has none."], "caution": "The crystal's structure or ground state is in some doubt; see the notes after the results.", "structure": {"cell": {"a": 13.159, "b": 8.844, "c": 9.129}, "sites": [["Ce", "4h", 0, 0.2243, 0.1874], ["P", "4e", 0.2058, 0, 0], ["P", "4f", 0.1763, 0.5, 0], ["P", "4h", 0, 0.1868, 0.753], ["P", "8i", 0.1635, 0.2643, 0.5506], ["O", "4h", 0, 0.034, 0.6869], ["O", "4h", 0, 0.2115, 0.9129], ["O", "8i", 0.0937, 0.2859, 0.688], ["O", "8i", 0.1127, 0.2753, 0.4084], ["O", "8i", 0.1216, 0.4188, 0.1172], ["O", "8i", 0.1523, 0.0863, 0.1148], ["O", "8i", 0.2161, 0.1096, 0.5855], ["O", "8i", 0.2454, 0.3878, 0.5829]], "relaxed_in": "r²SCAN+U (U = 1 eV on Ce)", "starting_structure": "a measured one from the Crystallography Open Database"}, "values": {"mean_charges_e": {"Ce": 2.41, "P": 3.88, "O": -1.56}, "charges_of_unlike_sites_e": {"O1": -1.53, "O2": -1.54, "O3": -1.59, "O4": -1.53, "O5": -1.52, "O6": -1.53, "O7": -1.6, "O8": -1.6}, "mean_basin_volumes_Å3": {"Ce": 17.4, "P": 2.9, "O": 16.4}}, "ground_state": {"method": "r²SCAN+U", "program": "our DFT code", "energy_above_hull_meV_per_atom": 0, "magnetic_order": "ferromagnetic", "kind_of_order_is_decided_in_this_method": false}, "notes_on_the_results": {"notes": ["The remaining notes are on the crystal's structure and ground state.", "The magnetic order is undecided, since the lowest states are too close to rank with confidence."]}, "run_times": {"this_property": ["Our DFT code, r²SCAN+U single point with Bader charges (80 atoms, 36 k-points, spin-polarised): 2.8 min on 16 vCPUs (AMD EPYC)."]}}